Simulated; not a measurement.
{"material": "A free film of polar orthorhombic (Pca2₁) Hf0.5Zr0.5O2 with (010) faces, 6 layers of cations thick, in a 2×1 cell, at its crystal's own lattice, bare, doped with 1 × (2 Y for Hf and 1 O vacancy) in the cell", "series": ["A free film of Hf0.5Zr0.5O2, 6 layers of cations thick, with 4 in each, at its crystal's own lattice, doped with 1 × (2 Y for Hf and 1 O vacancy) in the cell. What changes is the phase and its face.", "A free film of a compound in the phase polar orthorhombic (Pca2₁) with (010) faces, 6 layers of cations thick, in a 2×1 cell, at its crystal's own lattice, bare, doped with 1 × (2 Y for the host's cation and 1 O vacancy) in the cell. What changes is the compound.", "A free film of polar orthorhombic (Pca2₁) Hf0.5Zr0.5O2 with (010) faces, 6 layers of cations thick, in a 2×1 cell, at its crystal's own lattice, bare, doped with 1 × (a dopant's neutral group) in the cell. What changes is the dopant."], "method": "Plane-wave PAW DFT in VASP 6.6.1, with static nuclei and a 600 eV cutoff, on a neutral periodic film of Zr12Hf10Y2O47 with 14 Å of vacuum and a dipole correction. It was cut from the crystal's r²SCAN+rVV10 structure (indexed on a cell of 5.248, 5.039 and 5.061 Å at 90.0°, 90.2° and 90.0°), with a face of 10.123 × 5.248 Å at 90.2°. Hf and Zr fill alternate planes, which cross the film. Energies are on a 1×2 k-mesh that is shifted off Γ. Levels are on a 1×2 one with Γ, which can miss a band's edge, and so are HSE06's energies, as differences from r²SCAN+rVV10's. One-shot HSE06 is HSE06's energy and levels on r²SCAN+rVV10's orbitals, without self-consistency. There is no vibrational energy, substrate or electrode. The cell has 24 cation sites, 4 in each layer, so the dopants aren't dilute. At each depth the learned potential PET-MAD, with an electrostatic term of ours, searched their sites and surroundings, from the undoped film's r²SCAN+rVV10 structure. The dopants stay in the named layers of cations, or for an anion beside them, and anything that only balances their charge may lie about a layer further. The middle is only 2 layers under a face's, so it isn't the bulk. It is both central layers, which dopants may share, so the sign of the vacuum's step there can depend on which the search took. A dopant may also take a Zr's place, and that Zr then takes a nearby Hf's in its layer. r²SCAN+rVV10 relaxed the lowest few, with every atom free and steps from PET-MAD, and the other functionals' values are single points on the lowest that keeps the phase, or failing that the lowest. For the solution energy the undoped film takes up 2 cations of bixbyite Y2O3 and gives off 2 cations of monoclinic HfO2. By our own mark, a doped film keeps its phase if the bonds of the half of its cations that lie furthest from the dopants are, as vectors, within 0.16 Å of the undoped film's on average.", "known_errors": ["r²SCAN+rVV10's segregation energies, against 4 estimated from annealed surfaces (Y in ZrO2 and Al2O3, Ca in MgO and Mg in Al2O3): 143% off on average (our mark is 50%), and 3 are too large in size; 4 of 4 have the right sign. This missed our marks. Their trends across dopants, and the solution energies, are unchecked.", "The crystals' ionisation energies in HSE06, one-shot or self-consistent, against 9 from photoemission on oxides and GaN: 7% off on average (our mark is 10%), and 3 are too large in size; the changes between them are 71% off (mark 50%), and 24 of 27 go the right way. This missed our marks.", "A search with twice the effort, from another seed, found a lower form, by over 0.05 eV a cell, in 3 of 35 of the dopants' depths that keep their phase. The largest gain was 1.05 eV a cell, or 70% of their mean solution energy.", "In PBEsol, Quantum ESPRESSO's energies for each area differ from VASP's by 1.1% on average, in 82 of our bare films.", "On average over the 306 of our bare Hf0.5Zr0.5O2 films that had both, one-shot HSE06 differs from self-consistent HSE06 by 0.2% in the energy for each area, +0.05 eV (+0.6%) in the ionisation energy and +0.13 eV (+2.4%) in the gap.", "A dopant's own empty level may be further off. One-shot gaps are wider than self-consistent ones by 10% in TiO2, 32% in CeO2, and within 5% of them in our other compounds that had both.", "A doped film often has several nearly tied forms, and which is lowest can change the vacuum's step by 1 eV, or as much as its whole size."], "doubts": ["Some of these results are doubtful; see the notes after them."], "thickness_at_the_crystal's_density_nm": 1.51, "segregation_energy_eV_per_Y": {"about": "The film's energy with the dopants there, over that with them in its middle.", "in the top layer": {"r²SCAN+rVV10": -0.014, "r²SCAN": 0.088, "PBEsol": 0.063, "LDA": -0.072, "one-shot HSE06": 0.156, "methods_agree_on_the_sign": "no"}, "in the second layer": {"r²SCAN+rVV10": -0.009, "r²SCAN": -0.038, "PBEsol": -0.02, "LDA": 0.073, "one-shot HSE06": -0.078, "methods_agree_on_the_sign": "no"}}, "about_the_edges": "Against the vacuum beside each face. The film's own edges are its last filled and first empty levels, wherever in the film they lie.", "the_undoped_film's_own_edges_eV": {"r²SCAN+rVV10": {"top": {"ionisation_energy": 8.07, "electron_affinity": 3.9}, "bottom": {"ionisation_energy": 8.07, "electron_affinity": 3.9}, "gap": 4.18}, "one-shot HSE06": {"top": {"ionisation_energy": 8.84, "electron_affinity": 3.45}, "bottom": {"ionisation_energy": 8.84, "electron_affinity": 3.45}, "gap": 5.4}}, "about_the_sites": "Coordinations are Hoppe's effective ones, with their weighted bond lengths, and charges are Bader's. A vacancy's place is the undoped film's O site that is left over when the others are paired with the doped film's anions. Those often move so that two or more sites share the vacancy, and another of them, a few Å away, could then as well have been given.", "with_the_dopants": {"in the top layer": {"search": "PET-MAD relaxed 1084 starts, of which 0 left the phase, and r²SCAN+rVV10 relaxed 5. Of PET-MAD's starts, 6 came from the forms that like dopants or hosts take. The others ended +0.07, +0.09, +0.12 and +0.15 eV from this one.", "r²SCAN+rVV10_change_in_the_bonds_far_from_them_A": 0.01, "that_change_in_each_layer_from_the_top_A": [0.67, 0.29, 0.11, 0.02, 0.01, 0.0], "solution_energy_eV_per_Y": {"r²SCAN+rVV10": -0.157, "r²SCAN": -0.054, "PBEsol": -0.095, "LDA": -0.269, "one-shot HSE06": 0.014, "methods_agree_on_the_sign": "too close to tell"}, "change_from_the_undoped_film_in_the_top's_vacuum_over_the_bottom's_eV": {"r²SCAN+rVV10": -1.66, "r²SCAN": -1.67, "PBEsol": -1.54, "LDA": -1.53}, "the_film's_own_edges_eV": {"r²SCAN+rVV10": {"top": {"ionisation_energy": 6.41, "electron_affinity": 2.55}, "bottom": {"ionisation_energy": 8.08, "electron_affinity": 4.21}, "gap": 3.86}, "one-shot HSE06": {"top": {"ionisation_energy": 7.18, "electron_affinity": 2.29}, "bottom": {"ionisation_energy": 8.84, "electron_affinity": 3.96}, "gap": 4.88}}, "r²SCAN+rVV10_sites": [{"what": "Y", "depth_under_the_top_layer_A": -0.05, "coordination": 5.0, "bond_A": 2.195, "bader_charge_e": 2.18}, {"what": "Y", "depth_under_the_top_layer_A": -0.03, "distances_to_those_before_A": [3.54], "coordination": 5.0, "bond_A": 2.192, "bader_charge_e": 2.18}, {"what": "O vacancy", "depth_under_the_top_layer_A": -1.29, "distances_to_those_before_A": [2.1, 2.68]}]}, "in the second layer": {"search": "PET-MAD relaxed 980 starts, of which 34 left the phase, and r²SCAN+rVV10 relaxed 4. Of PET-MAD's starts, 7 came from the forms that like dopants or hosts take. The others ended +0.23, +0.23 and +0.25 eV from this one.", "r²SCAN+rVV10_change_in_the_bonds_far_from_them_A": 0.13, "that_change_in_each_layer_from_the_top_A": [1.03, 0.88, 0.5, 0.25, 0.09, 0.03], "solution_energy_eV_per_Y": {"r²SCAN+rVV10": -0.152, "r²SCAN": -0.179, "PBEsol": -0.178, "LDA": -0.124, "one-shot HSE06": -0.22, "methods_agree_on_the_sign": "yes"}, "change_from_the_undoped_film_in_the_top's_vacuum_over_the_bottom's_eV": {"r²SCAN+rVV10": -0.43, "r²SCAN": -0.43, "PBEsol": -0.38, "LDA": -0.37}, "the_film's_own_edges_eV": {"r²SCAN+rVV10": {"top": {"ionisation_energy": 7.68, "electron_affinity": 3.48}, "bottom": {"ionisation_energy": 8.11, "electron_affinity": 3.91}, "gap": 4.21}, "one-shot HSE06": {"top": {"ionisation_energy": 8.45, "electron_affinity": 3.03}, "bottom": {"ionisation_energy": 8.88, "electron_affinity": 3.46}, "gap": 5.42}}, "r²SCAN+rVV10_sites": [{"what": "Y", "depth_under_the_top_layer_A": 2.61, "coordination": 6.3, "bond_A": 2.334, "bader_charge_e": 2.26}, {"what": "Y", "depth_under_the_top_layer_A": 2.4, "distances_to_those_before_A": [4.67], "coordination": 6.8, "bond_A": 2.326, "bader_charge_e": 2.29}, {"what": "O vacancy", "depth_under_the_top_layer_A": 1.82, "distances_to_those_before_A": [2.05, 3.99]}]}, "in the middle": {"search": "PET-MAD relaxed 1015 starts, of which 179 left the phase, and r²SCAN+rVV10 relaxed 3. Of PET-MAD's starts, 10 came from the forms that like dopants or hosts take. The others ended -0.01 (out of the phase) and +0.15 eV from this one.", "r²SCAN+rVV10_change_in_the_bonds_far_from_them_A": 0.13, "that_change_in_each_layer_from_the_top_A": [0.31, 0.78, 0.52, 0.08, 0.03, 0.01], "solution_energy_eV_per_Y": {"r²SCAN+rVV10": -0.143, "r²SCAN": -0.141, "PBEsol": -0.158, "LDA": -0.198, "one-shot HSE06": -0.142, "methods_agree_on_the_sign": "yes"}, "change_from_the_undoped_film_in_the_top's_vacuum_over_the_bottom's_eV": {"r²SCAN+rVV10": -0.14, "r²SCAN": -0.14, "PBEsol": -0.1, "LDA": -0.1}, "the_film's_own_edges_eV": {"r²SCAN+rVV10": {"top": {"ionisation_energy": 7.94, "electron_affinity": 4.33}, "bottom": {"ionisation_energy": 8.08, "electron_affinity": 4.47}, "gap": 3.6}, "one-shot HSE06": {"top": {"ionisation_energy": 8.71, "electron_affinity": 3.88}, "bottom": {"ionisation_energy": 8.85, "electron_affinity": 4.02}, "gap": 4.82}}, "r²SCAN+rVV10_sites": [{"what": "Y", "depth_under_the_top_layer_A": 4.99, "coordination": 7.3, "bond_A": 2.316, "bader_charge_e": 2.25}, {"what": "Y", "depth_under_the_top_layer_A": 5.03, "distances_to_those_before_A": [4.85], "coordination": 6.8, "bond_A": 2.284, "bader_charge_e": 2.24}, {"what": "O vacancy", "depth_under_the_top_layer_A": 3.57, "distances_to_those_before_A": [1.78, 4.84]}]}}, "r²SCAN+rVV10_structure_with_the_dopants_in_the_top_layer": {"cell_A": [[10.123, 0.0, 0.0], [-0.019, 5.248, 0.0], [0.0, 0.0, 28.8]], "fractional_positions": {"O": "0.7792 0.6305 0.7564; 0.4856 0.7095 0.7563; 0.2031 0.8605 0.7542; 0.5027 0.2184 0.6918; 0.0016 0.2222 0.6875; 0.2557 0.2434 0.6858; 0.7463 0.2502 0.6857; 0.9982 0.7322 0.6753; 0.7423 0.7428 0.6690; 0.2520 0.7274 0.6687; 0.4977 0.7373 0.6674; 0.8080 0.1124 0.6052; 0.0604 0.3467 0.6049; 0.3077 0.1042 0.6044; 0.5576 0.3510 0.6043; 0.0582 0.8448 0.5813; 0.8094 0.6077 0.5789; 0.5636 0.8548 0.5771; 0.3100 0.6062 0.5771; 0.0019 0.2193 0.5117; 0.2493 0.2464 0.5117; 0.7513 0.2508 0.5110; 0.5025 0.2190 0.5100; 0.0019 0.7190 0.4985; 0.7523 0.7448 0.4977; 0.2488 0.7491 0.4967; 0.5024 0.7117 0.4965; 0.8114 0.1047 0.4315; 0.2962 0.1101 0.4296; 0.0645 0.3574 0.4291; 0.5392 0.2971 0.4221; 0.5706 0.8128 0.4089; 0.0498 0.8424 0.4052; 0.3098 0.6035 0.4031; 0.8041 0.5989 0.4017; 0.9982 0.2439 0.3422; 0.7491 0.2165 0.3413; 0.2527 0.8627 0.3329; 0.4982 0.2170 0.3298; 0.4915 0.7120 0.3296; 0.0019 0.7402 0.3177; 0.7442 0.7373 0.3170; 0.2311 0.3680 0.3085; 0.7147 0.2743 0.2548; 0.9939 0.2608 0.2502; 0.4967 0.8318 0.2443; 0.2140 0.8473 0.2436", "Y": "0.1310 0.5176 0.7208; 0.8637 0.9511 0.7200", "Zr": "0.3686 0.9275 0.7176; 0.6241 0.5390 0.7172; 0.8777 0.4517 0.6392; 0.3746 0.4445 0.6367; 0.8771 0.9504 0.5459; 0.3760 0.9496 0.5443; 0.3703 0.4498 0.4634; 0.8819 0.4525 0.4612; 0.4078 0.9745 0.3776; 0.8725 0.9392 0.3700; 0.8659 0.4216 0.2911; 0.3467 0.6586 0.2771", "Hf": "0.1236 0.0172 0.6405; 0.6231 0.0231 0.6378; 0.1253 0.5158 0.5449; 0.6277 0.5164 0.5445; 0.6318 0.0125 0.4660; 0.1212 0.0187 0.4632; 0.6196 0.4954 0.3673; 0.1324 0.5439 0.3671; 0.1159 0.0589 0.2884; 0.6169 0.0043 0.2873"}}, "notes_on_the_results": {"doubts": ["PET-MAD hasn't shown that the film with the dopants in the second layer returns to its phase with the host's own atoms put back, so its values may include a lasting rearrangement of the host.", "PET-MAD hasn't shown that the film with the dopants in the middle returns to its phase with the host's own atoms put back, so its values may include a lasting rearrangement of the host.", "With the dopants in the middle, the bonds of a face's layer change by 0.31 Å, though the film passes our mark, so the values that count from it include that rearrangement."]}, "run_times": ["a crystal's r²SCAN+rVV10 relaxation in VASP, with steps from PET-MAD, 6 runs (12 to 24 atoms): 246 to 776 s each on 16 vCPUs (AMD EPYC, Intel Xeon).", "a search of the faces with the learned potential PET-MAD, 4 runs (36 to 72 atoms): 166 to 295 s each on 16 vCPUs (AMD EPYC, Intel Xeon).", "a film's r²SCAN+rVV10 relaxation in VASP, with steps from PET-MAD, 17 runs (36 to 72 atoms): 609 to 1,770 s each on 16 vCPUs (AMD EPYC, Intel Xeon).", "a search of the dopants' sites with the learned potential PET-MAD, 12 runs (71 atoms): 283 to 1,112 s each on 32 vCPUs (AMD EPYC, Intel Xeon).", "a search of the dopants' sites with the learned potential PET-MAD, 9 runs (71 atoms): 29 to 128 s each on 8 vCPUs (AMD EPYC, Intel Xeon).", "a film's single points in VASP, in r²SCAN+rVV10, r²SCAN, PBEsol and the LDA, with Bader's charges by critic2, 4 runs (71 to 72 atoms): 1,455 to 2,019 s each on 16 vCPUs (AMD EPYC).", "a film's one-shot HSE06 single point in VASP, after one in r²SCAN+rVV10, 4 runs (71 to 72 atoms): 689 to 1,112 s each on 16 vCPUs (AMD EPYC, Intel Xeon).", "a crystal's single points in VASP, in r²SCAN+rVV10, r²SCAN, PBEsol and the LDA, with Bader's charges by critic2 (24 atoms): 301 s on 8 vCPUs (AMD EPYC).", "a crystal's one-shot HSE06 single point in VASP, after one in r²SCAN+rVV10, 2 runs (24 to 40 atoms): 190 to 751 s each on 16 vCPUs (AMD EPYC).", "a crystal's r²SCAN+rVV10 relaxation in VASP, with steps from PET-MAD (40 atoms): 1,171 s on 32 vCPUs (AMD EPYC).", "a crystal's single points in VASP, in r²SCAN+rVV10, r²SCAN, PBEsol and the LDA, with Bader's charges by critic2 (40 atoms): 1,337 s on 32 vCPUs (AMD EPYC).", "a crystal's single points in VASP, in r²SCAN+rVV10, r²SCAN, PBEsol and the LDA, with Bader's charges by critic2 (12 atoms): 176 s on 16 vCPUs (AMD EPYC).", "a crystal's one-shot HSE06 single point in VASP, after one in r²SCAN+rVV10 (12 atoms): 135 s on 8 vCPUs (AMD EPYC)."]}